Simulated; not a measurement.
{"formula": "ZnS", "space_group": "F-43m", "property": "the optical frequencies, with the atoms that move in each", "method": {"name": "lattice dynamics at Γ, starting from the crystal as relaxed in SCAN", "program": "VASP 6.6.1", "run_in": "SCAN", "as_run": ["VASP calculated the vibrations at Γ from displacements in SCAN, for the relaxed crystal."], "in_general": "The harmonic frequencies at the zone centre of the primitive cell are calculated in the ground state's own method and magnetic order, for a metal or an insulator. They leave out the longitudinal shift, anharmonicity and the rest of the zone, so they can't show that a crystal is stable. Against 15 or more crystals' measurements, r²SCAN's and HSE06's highest frequency was typically 2 or 3% off, more if soft. Our DFT code gives the force constants, or VASP the forces on displaced atoms, from which our own scripts take them. The scripts impose the crystal's symmetry and the acoustic sum rule, and find the modes."}, "notes": ["VASP calculated the vibrations at Γ from displacements in SCAN, for the relaxed crystal."], "values": {"lowest_optical_vibration_at_Γ_in_cm⁻¹": 272, "highest_vibration_at_Γ_without_the_longitudinal_shift_in_cm⁻¹": 272}, "structure": {"cell": {"a": 5.374}, "sites": [["Zn", "4a", 0, 0, 0], ["S", "4c", 0.25, 0.25, 0.25]], "relaxed_in": "SCAN", "starting_structure": "a measured one from the Crystallography Open Database"}, "notes_on_the_results": {"notes": ["Optical vibrations at Γ in cm⁻¹: 272 (×3). Its kinetic energy is 67% S and 33% Zn. In a polar crystal these are the transverse frequencies.", "Each element's frequency in cm⁻¹, if one of its atoms moved in every primitive cell, all in step, with the other atoms held, as a root mean square over sites and directions: Zn 156 and S 223. That leaves out the forces between an atom and its own copies, the nearest 3.8 Å away, so an atom that moved alone could be far faster. The root mean square of all the frequencies at Γ, with the three acoustic ones as zero, is 192 cm⁻¹."]}, "run_times": {"this_calculation": ["VASP, SCAN forces in one displaced cell for Γ phonons, 4 runs (2 atoms, 7×7×7 k-mesh): 23 to 46 s each on 16 vCPUs, summing to 2.0 min."]}}